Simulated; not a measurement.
{"formula": "V4O3F9", "space_group": "P1", "property": "band gap", "method": {"name": "HSE06, without phonons or spin–orbit coupling", "program": "dft", "known_error": "In our tests on seven magnetic oxides of Ti or V, HSE06's gap was 0.9 to 2.2 eV wider than the measured one."}, "notes": ["The least direct gap is taken within one spin.", "HSE06 can hold up moments and open a false gap in a compound that is really a metal, as many with one d electron or a mixed valence are.", "Coordinates of k are in the reciprocal axes of the conventional cell.", "The remaining notes are on the crystal's structure and ground state.", "r²SCAN+U can choose the wrong magnetic order, or give one to a crystal that really has none."], "caution": "The crystal's structure or ground state is in some doubt; see the notes after the results.", "values": {"band_gap_eV": 2.15, "gap_type": "indirect", "valence_top_at": "zone-boundary point k = (0, 0.5, 0)", "conduction_bottom_at": "zone-boundary point k = (0, 0, 0.5)", "least_direct_gap_eV": 2.29, "least_direct_gap_at": "zone-boundary point k = (0.5, 0.5, 0)", "sizes_of_the_largest_moments_within_atomic_spheres_μB": {"V": 1.44, "O": 0.18}}, "structure": {"cell": {"a": 5.121, "b": 5.287, "c": 17.101, "alpha": 88.97, "beta": 81.78, "gamma": 61.18}, "sites": [["V", "1a", 0, 0, 0], ["V", "1a", 0.0047, 0.5281, 0.4982], ["V", "1a", 0.2401, 0.3974, 0.1293], ["V", "1a", 0.2696, 0.8754, 0.6306], ["V", "1a", 0.5294, 0.2969, 0.7506], ["V", "1a", 0.5506, 0.7617, 0.2524], ["V", "1a", 0.767, 0.6456, 0.8753], ["V", "1a", 0.7753, 0.1082, 0.3774], ["O", "1a", 0.3066, 0.6059, 0.6865], ["O", "1a", 0.6739, 0.4643, 0.7935], ["O", "1a", 0.6839, 0.9458, 0.2932], ["O", "1a", 0.8268, 0.8015, 0.4419], ["O", "1a", 0.8648, 0.8229, 0.958], ["O", "1a", 0.8814, 0.5754, 0.1679], ["F", "1a", 0.1876, 0.4205, 0.8361], ["F", "1a", 0.1942, 0.9085, 0.336], ["F", "1a", 0.1991, 0.2171, 0.0393], ["F", "1a", 0.2164, 0.7132, 0.5378], ["F", "1a", 0.2327, 0.2031, 0.5635], ["F", "1a", 0.2497, 0.697, 0.0637], ["F", "1a", 0.3155, 0.0488, 0.1841], ["F", "1a", 0.3328, 0.087, 0.7094], ["F", "1a", 0.348, 0.8718, 0.915], ["F", "1a", 0.3509, 0.3212, 0.4163], ["F", "1a", 0.3745, 0.5309, 0.2118], ["F", "1a", 0.6917, 0.1757, 0.0896], ["F", "1a", 0.701, 0.6924, 0.5906], ["F", "1a", 0.7409, 0.4299, 0.3167], ["F", "1a", 0.7414, 0.9393, 0.8055], ["F", "1a", 0.7911, 0.3506, 0.9446], ["F", "1a", 0.8374, 0.1147, 0.6593], ["F", "1a", 0.8436, 0.2922, 0.4679]], "relaxed_in": "r²SCAN+U (U = 1 eV on V)", "starting_structure": "a calculated one from the Materials Project"}, "ground_state": {"method": "r²SCAN+U", "program": "dft", "energy_above_hull_meV_per_atom": 3, "band_gap_eV": 0.92, "magnetic_order": "ferrimagnetic", "kind_of_order_is_decided_in_this_method": false}, "notes_on_the_results": {"notes": ["Both edges belong to the spin of the negative moments.", "The remaining notes are on the crystal's structure and ground state.", "The magnetic order is undecided, since the lowest states are too close to rank with confidence."]}, "run_times": {"this_property": ["HSE06 single point with band energies (32 atoms, 16 k-points, bands at 5 k-points, spin-polarised): 2.5 min on 16 vCPUs (AMD EPYC)."]}}